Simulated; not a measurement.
{"formula": "MnRuIr2", "space_group": "P4/mmm", "property": "Mössbauer parameters", "of": {"nucleus": "193Ir"}, "method": {"name": "r²SCAN", "program": "dft", "known_error": "These runs use the DFT code's usual PAW data, as the ground state did."}, "notes": ["The hyperfine field rests on the calculated magnetic order, leaves out its orbital and dipolar parts, which can be as large, and isn't given as a value. It has hardly been tested at this nucleus, and may be several times off.", "Spin–orbit coupling is left out, which can move the gradients at and beside Ir. In our tests it moved some heavy elements' by next to nothing, and Bi's in Bi₂Se₃ by over half.", "The gradients are those of the magnetic state, whose order, uneven filling of the orbitals or slight distortion can give a site a gradient or an asymmetry that the structure's symmetry forbids.", "A range runs over a site's atoms, which the magnetic state makes differ.", "The remaining notes are on the crystal's structure and ground state.", "r²SCAN can give a metal moments that are too large, or that the real one lacks, and can choose the wrong order."], "caution": "The crystal's structure or ground state is in some doubt; see the notes after the results.", "values": {"sites": {"Ir": {"isomer_shift_mm_per_s": {"from": 0.78, "to": 0.81}, "quadrupole_splitting_mm_per_s": {"from": -1.26, "to": 0.64}, "Vzz_1e21_V_per_m2": {"from": -7.74, "to": 3.84}, "asymmetry": {"from": 0.6, "to": 0.69}, "contact_hyperfine_field_T": null}}}, "structure": {"cell": {"a": 3.822, "c": 3.766}, "sites": [["Mn", "1a", 0, 0, 0], ["Ru", "1c", 0.5, 0.5, 0], ["Ir", "2e", 0, 0.5, 0.5]], "relaxed_in": "r²SCAN", "starting_structure": "a calculated one from the Alexandria database"}, "ground_state": {"method": "r²SCAN", "program": "dft", "energy_above_hull_meV_per_atom": 93, "magnetic_order": "antiferromagnetic", "kind_of_order_is_decided_in_this_method": false}, "notes_on_the_results": {"notes": ["The parameters are for atoms at rest. Velocities are for the γ ray of 73 keV. The splitting has the sign of eQVzz, for the ground level's tabulated quadrupole moment Q of +751 mb (Stone, IAEA, INDC(NDS)-0833, 2021).", "At Ir, a coarser mesh of k-points changes the quadrupole splitting by 0.08 mm/s.", "At Ir the calculation gives a contact hyperfine field of size 0.0 to 68.5 T.", "By Löwdin's projections in the DFT code, Ir's d orbitals hold 7.91 electrons, and dxy + dx²−y² − (dxz + dyz)/2 − dz² is +0.05, with z along the axis of Vzz. These counts move charge from anions to cations, so they compare only between sites with like neighbours, and to about 0.03 electron. A positive imbalance makes Vzz more positive, but uneven p orbitals, which aren't counted, often outweigh it.", "The isomer shift is against Ir metal, from the density at the nucleus by a straight line that is fitted to the measured shifts of 7 sites. So few sites make the known error itself unsure, and five of them are complex ions, which we calculated in salts of our own choice.", "The remaining notes are on the crystal's structure and ground state.", "The magnetic order is undecided, since the lowest states are too close to rank with confidence.", "In its magnetic order, a distortion shifts atoms by up to 0.01 Å, which is averaged out in the structure that is given."]}, "run_times": {"this_property": ["r²SCAN single point with electric field gradients (16 atoms, 864 k-points, spin-polarised): 2.8 min on 16 vCPUs (Intel Xeon).", "r²SCAN single point with electric field gradients on a coarser k-mesh as a check (16 atoms, 392 k-points, spin-polarised): 2.9 min on 4 vCPUs (Intel Xeon).", "r²SCAN single point (16 atoms, 972 k-points, spin-polarised): 97 s on 16 vCPUs (Intel Xeon).", "Together these used 83 vCPU-minutes."]}}